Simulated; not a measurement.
{"formula": "Fr2RbPuCl6", "space_group": "Fm-3m", "property": "refractive index and optical absorption", "method": {"name": "r²SCAN+rVV10 by independent particles, moved to HSE06's gap, without excitons, local fields, phonons or spin–orbit coupling", "program": "dft", "known_error": "We have no test on magnets, and in our tests on 54 other crystals with direct gaps over 1.2 eV, it missed the refractive index measured below the gap by 3% on average."}, "notes": ["Spin–orbit coupling, which is left out, splits a partly filled f shell, and may change the gap and this spectrum markedly.", "The onsets share the error of HSE06's gap. We have no test on such magnets, and in our tests on four magnetic dioxides of actinides HSE06 missed the measured gap by 0.3 eV on average.", "The remaining notes are on the crystal's structure and ground state.", "Nearly all the compounds of Fr from which the hull is built are copies of like elements' compounds, so a missing competing phase is likelier than usual.", "A partly filled 5f shell has several states in r²SCAN, and a calculation can end in one that is up to 0.1 eV per atom above the lowest, with another gap and another ranking of the magnetic orders.", "r²SCAN puts the filled 5f levels of plutonium too high and the empty ones too low, so the real gap may be much wider than r²SCAN's, as it was by 1.5 to 2 eV in our tests of three dioxides.", "With spin–orbit coupling a gap in r²SCAN+rVV10 is usually too narrow, so it needn't be nearer the real one than the gap without.", "r²SCAN+rVV10 can choose the wrong magnetic order, or give one to a crystal that really has none."], "caution": "Some of these results are doubtful; see the notes after them.", "structure": {"cell": {"a": 11.488}, "sites": [["Fr", "8c", 0.25, 0.25, 0.25], ["Rb", "4a", 0, 0, 0], ["Pu", "4b", 0.5, 0.5, 0.5], ["Cl", "24e", 0.2655, 0, 0]], "relaxed_in": "r²SCAN+rVV10", "starting_structure": "a guess, made by putting other elements into another crystal's structure, with its cell estimated from like compounds, by learned potentials and a fit to DFT's volumes"}, "values": {"refractive_index_at_long_wavelengths": 1.58, "electronic_permittivity": 2.5, "refractive_index_at_589_nm": 1.6, "abbe_number": 58, "onset_of_direct_absorption_at_1_per_μm_eV": 5.87, "onset_above_band_gap_eV": 2.1, "onset_of_direct_absorption_at_10_per_μm_eV": 6.28, "direct_absorption_at_589_nm_per_μm": 0, "efficiency_of_an_ideal_solar_cell_0.5_μm_thick_by_direct_absorption_percent": 0.0}, "ground_state": {"method": "r²SCAN+rVV10", "program": "dft", "energy_above_hull_meV_per_atom": 30, "magnetic_order": "ferromagnetic", "kind_of_order_is_decided_in_this_method": false}, "notes_on_the_results": {"notes": ["Every transition is moved up by 2.61 eV, which makes the least direct gap 3.78 eV, as in HSE06. That is also its band gap, to within 0.02 eV.", "The transition across r²SCAN+rVV10's least direct gap, at L, is forbidden or nearly so: its Kane energy 2|p|²/m is under 0.01 eV. No transition at that point up to 3.0 eV higher has a mean Kane energy of 1 eV.", "Direct absorption that is under 1 per μm, but can still matter in a thick piece, begins at the least direct gap of 3.78 eV.", "The polarisations' onsets lie close together: their spread, from where one reaches 1 per μm to where all do, is 0.06 eV.", "Up to 11 eV, the mean ε₂, smoothed by 0.1 eV, has 5 peaks, of which the lowest in energy and the most prominent are 0.74 at 6.7 eV, 0.86 at 8.4 eV, 3.0 at 9.4 eV and 3.1 at 10.8 eV.", "The shift exceeds the gap that it corrects, so the strength of the absorption near the edge is uncertain. Where that absorption is strong, the index is uncertain too, even at long wavelengths. In a magnet one shift for all transitions is crude, and those within an ion's own shell, which colour many such crystals, are missing. Its magnetic order, with its orbitals, has less symmetry than the given structure, and so adds to any difference between polarisations. Domains, or warmth, would average that part out. With Pu, spin–orbit coupling could lower the edge by anything from almost nothing to about 1.2 eV, and no value from this spectrum is corrected for that. If p, d or f levels of Pu form a band edge, spin–orbit coupling mixes them, which can brighten a weak or forbidden transition, though not one that parity forbids. r²SCAN+rVV10 misplaces the f levels of Pu, so the transitions from or to them are unreliable.", "The remaining notes are on the crystal's structure and ground state.", "The ground state's moments on plutonium are the spins alone, without the orbital moments that spin–orbit coupling brings. The real moments on plutonium, and their order, may be quite different, or they may vanish.", "The magnetic order is undecided, since the orders that were compared may have ended in different structures or states.", "A distortion to a lower symmetry strains the crystal by up to 0.3%, which is averaged out in the structure that is given."]}, "run_times": {"this_property": ["HSE06 single point with band energies, 2 runs (10 atoms, 3×3×3 k-mesh, bands at 5 k-points, spin-polarised): 4.1 to 5.9 min each on 32 vCPUs (Intel Xeon).", "PBEsol+U single point, 2 runs (10 atoms, 2×2×2 k-mesh, spin-polarised): 15 to 18 s each on 4 vCPUs (Intel Xeon).", "PBEsol+U search for the lowest filling of the orbitals (10 atoms, 2×2×2 k-mesh, spin-polarised, light settings): 57 s on 4 vCPUs (Intel Xeon).", "r²SCAN+rVV10 single point with independent-particle optics (10 atoms, 5×5×5 k-mesh, 76 empty bands, k·p interpolation between the k-points, spin-polarised): 15 min on 4 vCPUs (Intel Xeon).", "r²SCAN+rVV10 single point with independent-particle optics (10 atoms, 5×5×5 k-mesh, 1 k-point for the optics, 30 empty bands, spin-polarised): 19 s on 16 vCPUs (AMD EPYC).", "Together these used 6.5 vCPU-hours."]}}